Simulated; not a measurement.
{"formula": "Zn2P2O7", "space_group": "P-1", "property": "band gap", "method": {"name": "HSE06, without phonons or spin–orbit coupling, but for the values that name the coupling", "program": "dft"}, "notes": ["Coordinates of k are in the reciprocal axes of the conventional cell."], "structure": {"cell": {"a": 4.561, "b": 5.083, "c": 5.598, "alpha": 101.76, "beta": 100.49, "gamma": 100.63}, "sites": [["Zn", "2i", 0.4721, 0.3421, 0.7135], ["P", "2i", 0.0904, 0.7914, 0.7905], ["O", "1a", 0, 0, 0], ["O", "2i", 0.2148, 0.3868, 0.3752], ["O", "2i", 0.2735, 0.617, 0.9221], ["O", "2i", 0.2755, 0.9559, 0.6505]], "relaxed_in": "r²SCAN", "starting_structure": "a calculated one from the Open Quantum Materials Database"}, "values": {"band_gap_eV": 6.03, "gap_type": "indirect", "valence_top_at": "zone-boundary point k = (0.5, 0, 0)", "conduction_bottom_at": "Γ", "least_direct_gap_eV": 6.53, "least_direct_gap_at": "Γ", "band_gap_with_spin_orbit_eV": 6.03}, "ground_state": {"method": "r²SCAN", "program": "dft", "energy_above_hull_meV_per_atom": 8, "band_gap_eV": 4.64, "magnetic_order": "none"}, "notes_on_the_results": {"notes": ["Spin–orbit coupling doesn't change the gap in r²SCAN on this structure, and so is taken not to change HSE06's.", "The remaining notes are on the crystal's structure and ground state.", "The crystal's relaxation began in space group P1 with 11 atoms in the primitive cell, and ended within 0.03 Å of the higher symmetry of space group P-1.", "The crystal lies 8 meV per atom above another structure of this formula, one from the Materials Project in space group Pbcm."], "on_the_method": {"known_error": "In our tests on 19 crystals other than halides to which it gave over 6 eV, HSE06 missed the measured gap, mostly an edge of absorption, by 0.65 eV on average, and was usually too narrow."}}, "run_times": {"this_property": ["HSE06 single point with band energies (11 atoms, 48 k-points, bands at 4 k-points): 17 s on 16 vCPUs (AMD EPYC).", "r²SCAN+SOC single point with band energies (11 atoms, 80 k-points, with a search for the band edges over many further k-points): 15 s on 16 vCPUs (AMD EPYC).", "Together these used 8.5 vCPU-minutes.", "Of these, the runs added for a study of the band edges with spin–orbit coupling (methods run: r²SCAN+SOC) used 4.0 vCPU-minutes.", "A calculation may also rest on runs that weren't added for it."]}}